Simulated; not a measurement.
{"formula": "Ba2Sc2O5", "space_group": "Pbam", "property": "Seebeck coefficient against doping and temperature", "of": {"carriers": "electrons"}, "method": {"name": "Boltzmann equation at a constant relaxation time, on r²SCAN's bands with spin–orbit coupling", "program": "The DFT code and BoltzTraP2 26.3.1", "known_error": "In our only tests with gaps over 1 eV in r²SCAN, on three oxides and TiCoSb, whose gaps reach 2.2 eV, it fell short of all 14 measured coefficients, typically by a third. Our checks add no k-points between the lines that a note describes, so a value can occasionally be off by several times what they show, above all where many bands cross near an edge, as in a supercell."}, "notes": ["Each mass is that of one parabolic band with as many electrons and the same conductivity or Seebeck coefficient.", "The values without an axis are for grains of all orientations side by side.", "While one sign of carrier conducts, the coefficient depends on how the relaxation time changes with energy, and not on its length. The second set of values has scattering in proportion to the density of states, which in doped crystals missed measurements by more, nearly always falling short, and sometimes had the wrong sign.", "Doping only moves the Fermi level in the static crystal's bands, which is crude at 10²¹ per cm³. Phonon drag and polarons are left out, and whether the crystal can be so doped or so heated isn't calculated.", "The remaining notes are on the crystal's structure and ground state.", "The gap in r²SCAN is typically 20 to 30% too narrow, by our tests."], "structure": {"cell": {"a": 5.967, "b": 11.808, "c": 3.996}, "sites": [["Ba", "4g", 0.2344, 0.1264, 0], ["Sc", "4h", 0.2364, 0.8674, 0.5], ["O", "2b", 0, 0, 0.5], ["O", "4g", 0.1928, 0.4013, 0], ["O", "4h", 0.0202, 0.742, 0.5]], "relaxed_in": "r²SCAN", "starting_structure": "a calculated one from the Materials Project"}, "values": {"net_doping_per_cm3": [1e+18, 1e+19, 1e+20, 1e+21], "seebeck_coefficient_microvolt_per_K": {"300 K": [-511, -316, -143, -47], "600 K": [-620, -422, -234, -84], "900 K": [-678, -480, -286, -113]}, "seebeck_coefficient_with_scattering_by_density_of_states_microvolt_per_K": {"300 K": [-453, -258, -88, -34], "600 K": [-548, -350, -165, -55], "900 K": [-609, -412, -221, -74]}, "seebeck_coefficient_by_axis_microvolt_per_K": {"a": {"300 K": [-514, -319, -147, -48], "600 K": [-625, -428, -240, -82], "900 K": [-680, -482, -287, -106]}, "b": {"300 K": [-492, -296, -116, null], "600 K": [-569, -371, -178, -27], "900 K": [-616, -418, -223, -61]}, "c": {"300 K": [-517, -322, -150, -50], "600 K": [-630, -433, -245, -91], "900 K": [-690, -492, -298, -122]}}, "conductivity_over_relaxation_time_1e18_per_ohm_m_s": {"300 K": [0.025, 0.25, 2.4, 18], "600 K": [0.022, 0.22, 2.1, 18], "900 K": [0.02, 0.2, 1.9, 16]}, "conductivity_over_relaxation_time_by_axis_1e18_per_ohm_m_s": {"a": {"300 K": [0.022, 0.22, 2.1, 18], "600 K": [0.02, 0.2, 2.0, 17], "900 K": [0.018, 0.18, 1.8, 16]}, "b": {"300 K": [0.015, 0.15, 1.3, null], "600 K": [0.01, 0.099, 0.87, 3.3], "900 K": [0.0068, 0.068, 0.62, 3.0]}, "c": {"300 K": [0.038, 0.38, 3.7, 33], "600 K": [0.036, 0.36, 3.5, 32], "900 K": [0.034, 0.34, 3.4, 31]}}, "fermi_level_above_the_conduction_band_bottom_eV": {"300 K": [-0.09, -0.02, 0.06, 0.23], "600 K": [-0.24, -0.12, 0.01, 0.23], "900 K": [-0.42, -0.23, -0.05, 0.21]}, "conductivity_mass_in_electron_masses": {"300 K": [1.1, 1.1, 1.2, 1.5], "600 K": [1.3, 1.3, 1.3, 1.6], "900 K": [1.4, 1.4, 1.5, 1.7]}, "seebeck_mass_in_electron_masses": {"300 K": [1.1, 1.2, 1.2, 1.6], "600 K": [1.3, 1.3, 1.4, 1.5], "900 K": [1.4, 1.4, 1.4, 1.4]}, "highest_power_factor_over_relaxation_time_1e10_W_per_m_K2_s": {"300 K": 5.4, "600 K": 15, "900 K": 23}, "doping_at_that_power_factor_per_cm3": {"300 K": 4e+20, "600 K": 4e+20, "900 K": 5e+20}, "seebeck_coefficient_at_that_power_factor_microvolt_per_K": {"300 K": -77, "600 K": -135, "900 K": -159}, "with_a_coefficient_of_at_least_100_microvolt_per_K": {"highest_power_factor_over_relaxation_time_1e10_W_per_m_K2_s": {"300 K": 5.1}, "doping_at_that_power_factor_per_cm3": {"300 K": 2e+20}, "seebeck_coefficient_at_that_power_factor_microvolt_per_K": {"300 K": -100}}, "gap_of_these_bands_eV": 3.14}, "ground_state": {"method": "r²SCAN", "program": "dft", "energy_above_hull_meV_per_atom": 18, "magnetic_order": "none"}, "notes_on_the_results": {"notes": ["The bands have a gap of 3.14 eV, against a gap of 3.14 eV without spin–orbit coupling.", "Within 0.3 eV of their bottom, the conduction bands have minima at the zone-boundary point k = (0, 0, 0.5) (one valley). Here k is in the reciprocal axes of the conventional cell. Valleys with a barrier of under 15 meV between them count as one. Where two bands cross, the interpolation can make the crossing look like a valley.", "The sums count the calculated bands' states within 1.2 eV of the band edges, with BoltzTraP2's limit on the Fermi function's argument (fd._FD_XMAX) set to 60. For the second set, our script finds the mean squared velocity at each energy in bins of 0.005 meV, on up to eight randomly shifted k-meshes.", "BoltzTraP2 interpolated the bands from 468 k-points that symmetry leaves distinct, and misses further points near the edges by about 1 meV. The crystal's lattice planes lie up to 11.8 Å apart, so each k-point near a band edge was put on a line of 16 across the zone, at right angles to those planes. As a check, the sums were repeated with lines of half as many, and with a Fourier series that is smoother from one line to the next, each time with other random shifts. That changes the given tables of Seebeck coefficients and conductivities by 5% or less, with a coefficient's size taken as at least 86 μV/K and at most 500. Any that it changes by over 5%, or doesn't give, is null, as is an axis's coefficient wherever its conductivity is. So is any mass or power factor that rests on one, or itself changes by over 10%, or whose best doping isn't settled.", "The highest power factor is sought among the dopings of 10¹⁷ to 10²¹ per cm³ that give the coefficient the carriers' own sign, and leave the Fermi level within 0.5 eV of the gap. At 300 K its coefficient is under 100 μV/K in size, so the carriers' own conduction of heat would leave a poor thermoelectric."]}, "run_times": {"this_property": ["r²SCAN+SOC single point with band energies, 5 runs (18 atoms, 32 k-points): from 16 s (bands at 9 k-points) to 3.6 min (bands at 185 k-points) on 16 vCPUs, summing to 7.0 min.", "BoltzTraP2, band interpolation and Boltzmann transport, 3 runs (18 atoms, 13 bands): from 14 s (257 irreducible k-points) to 18 s (468 irreducible k-points) on 4 vCPUs (Intel Xeon), summing to 46 s.", "BoltzTraP2, band interpolation and search for valleys (18 atoms, 13 bands, 104 irreducible k-points): 2 s on 4 vCPUs (Intel Xeon).", "Together these used 1.9 vCPU-hours."]}}